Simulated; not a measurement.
{"formula": "SrAu2(SO4)4", "space_group": "C2/c", "property": "effective masses", "method": {"name": "r²SCAN without spin–orbit coupling or phonons, as the bare bands' conductivity masses, averaged over each edge's carriers at 300 K", "program": "The DFT code and BoltzTraP2 26.3.1"}, "notes": ["A carrier's mass is the harmonic mean over directions.", "The distance to the next band is the least at one k-point, among the states within 0.1 eV of the edge.", "Spin–orbit coupling on its heavy atoms can change the masses markedly.", "Values are capped at 50 mₑ. A heavier mass is only rough, and the interpolation's noise can make it far too light.", "Coordinates of k are in the reciprocal axes of the conventional cell.", "The remaining notes are on the crystal's structure and ground state.", "In our tests on compounds of Rh, Ir, Pd, Pt or Au with oxygen or a halogen, the gap in r²SCAN was typically 30 to 50% narrower than HSE06's, which may itself be too wide."], "caution": "Some of these results are doubtful; see the notes after them.", "structure": {"cell": {"a": 9.8, "b": 15.754, "c": 10.566, "beta": 115.29}, "sites": [["Sr", "4e", 0, 0.371, 0.25], ["Au", "4a", 0, 0, 0], ["Au", "4c", 0.25, 0.25, 0], ["S", "8f", 0.0672, 0.1948, 0.5337], ["S", "8f", 0.2056, 0.4436, 1.005], ["O", "8f", 0.0068, 0.1186, 0.4348], ["O", "8f", 0.0365, 0.2116, 0.8944], ["O", "8f", 0.0584, 0.2643, 0.4418], ["O", "8f", 0.1267, 0.0386, 0.9037], ["O", "8f", 0.1404, 0.428, 0.1013], ["O", "8f", 0.1439, 0.4886, 0.4053], ["O", "8f", 0.1928, 0.3653, 0.9143], ["O", "8f", 0.2119, 0.1768, 0.6465]], "relaxed_in": "r²SCAN", "starting_structure": "a calculated one from the Materials Project"}, "values": {"electron_mass_mₑ": 13, "electron_masses_by_direction_mₑ": {"along a": 6.2, "along b": 15, "normal to the ab plane": "over 50"}, "electron_density_of_states_mass_mₑ": 13, "effective_density_of_conduction_states_at_300_K_per_cm3": 1.2e+21, "conduction_bottom_at": "near k = (0.57, 0, −0.25)", "distance_to_the_next_conduction_band_eV": 0.0, "hole_mass_mₑ": 5.9, "hole_masses_by_direction_mₑ": {"along b": 3.3, "at 7° from a": 6.0, "at 7° from the normal to the ab plane": 25}, "hole_density_of_states_mass_mₑ": 5.6, "effective_density_of_valence_states_at_300_K_per_cm3": 3.3e+20, "valence_top_at": "Γ", "distance_to_the_next_valence_band_eV": 0.0}, "ground_state": {"method": "r²SCAN", "program": "dft", "energy_above_hull_meV_per_atom": 0, "magnetic_order": "none"}, "notes_on_the_results": {"notes": ["Electrons, whose edge lies at a point near k = (0.57, 0, −0.25): 6.16 mₑ along a, 15.2 along b and 300 normal to the ab plane, with a harmonic mean of 13.0. Their density-of-states mass, with all bands and valleys, is 12.9 mₑ. At the edge's own wavevector, the next band lies 0.03 eV higher. Among the states within 0.1 eV of the edge, that vertical distance falls to zero."], "on_the_method": {"known_error": "We have no test on bands as narrow as its electrons' and holes', whose masses depend strongly on the functional, and whose real carriers often hop as small polarons."}}, "run_times": {"this_property": ["r²SCAN single point with band energies, 6 runs (46 atoms, 16 k-points): from 13 s (bands at 2 k-points) to 2.2 min (bands at 211 k-points) on 16 vCPUs (AMD EPYC), summing to 8.1 min.", "BoltzTraP2, band interpolation and Boltzmann transport (46 atoms, 9 bands, 459 irreducible k-points): 5 s on 4 vCPUs (AMD EPYC).", "Together these used 2.2 vCPU-hours."]}}